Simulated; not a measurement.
{"material": "amorphous C₅₇H₄₃ at 1.752 g/cm³", "nominal_atomic_percent": {"C": 57.0, "H": 43.0}, "how_its_cells_were_made": "Learned potentials (NEPs) cooled 6 melts of about 144 atoms (starting temperature 4000 K) at 8.8 K/ps, at the stated density. Of several coolings of each, the amorphous one of lowest energy was annealed by the learned potential PET-MAD. The amorphous ones were 6 from NEP89. VASP, in r²SCAN+rVV10 without spin, then relaxed each glass's atoms at 0 K. Springs hindered gas molecules from forming while it was hot. The density is an input. So fast a quench leaves far more dangling bonds than a real film has, and the composition may really crystallise or unmix.", "cell": "Number 3 of 6. One cell's values scatter about the glass's.", "atoms_in_the_cell": {"C": 82, "H": 62}, "structure": {"method": "A learned potential's quench, last relaxed in r²SCAN+rVV10 by our DFT code.", "cubic_cell_side_angstrom": 9.976, "positions_angstrom": {"C": [[1.41, 4.3, 4.93], [1.82, 3.97, 6.37], [0.66, 5.58, 5.48], [8.28, 4.74, 5.7], [6.93, 4.78, 5.26], [8.21, 4.8, 8.12], [9.02, 8.87, 8.46], [1.29, 2.67, 8.33], [7.87, 8.22, 9.22], [1.18, 5.24, 6.9], [2.32, 0.59, 8.87], [2.87, 9.79, 9.96], [1.33, 6.85, 5.11], [5.41, 7.63, 2.85], [2.94, 0.58, 7.66], [5.45, 7.93, 6.51], [9.21, 5.58, 5.13], [2.25, 7.28, 6.07], [8.27, 3.82, 2.52], [4.14, 3.52, 1.2], [2.89, 9.03, 4.52], [7.32, 4.9, 0.47], [1.93, 2.77, 7.03], [6.91, 7.59, 2.94], [0.62, 1.49, 0.49], [7.43, 6.59, 3.79], [8.28, 3.87, 6.94], [6.46, 0.61, 1.91], [4.13, 9.74, 7.57], [6.83, 6.12, 0.22], [3.04, 8.39, 5.8], [6.38, 2.1, 7.58], [7.58, 6.89, 9.17], [7.18, 9.44, 1.37], [3.39, 0.35, 4.31], [4.8, 5.16, 8.52], [6.16, 3.8, 5.92], [8.08, 1.78, 9.37], [9.17, 8.22, 2.42], [7.03, 4.04, 1.64], [2.43, 1.42, 6.49], [2.32, 5.04, 0.57], [9.13, 0.32, 5.09], [6.95, 1.36, 8.59], [7.78, 8.41, 2.26], [6.33, 1.0, 3.18], [9.2, 2.71, 2.21], [1.1, 7.49, 3.9], [8.81, 6.48, 4.08], [3.44, 4.7, 1.3], [5.48, 6.69, 0.57], [9.68, 1.88, 3.17], [1.99, 6.49, 7.34], [9.8, 2.71, 0.84], [6.52, 5.72, 4.37], [3.48, 5.24, 3.7], [0.85, 1.07, 2.87], [3.44, 1.47, 5.31], [1.36, 0.89, 1.64], [1.09, 7.33, 8.29], [2.16, 4.49, 3.64], [8.69, 2.91, 9.78], [4.21, 8.75, 6.65], [8.42, 4.35, 9.53], [5.0, 9.73, 8.79], [3.96, 5.62, 2.33], [4.2, 9.41, 9.9], [6.56, 8.74, 5.89], [2.23, 9.76, 1.29], [1.35, 1.61, 9.16], [2.37, 8.66, 2.08], [6.34, 0.13, 9.05], [4.88, 6.53, 1.96], [2.07, 8.43, 3.49], [7.95, 6.11, 8.01], [0.03, 8.14, 7.56], [9.71, 7.33, 3.35], [6.91, 3.17, 6.86], [9.13, 1.74, 4.56], [4.57, 6.43, 9.32], [7.13, 9.24, 0.03], [4.02, 2.55, 0.16]], "H": [[5.98, 1.2, 1.15], [5.4, 1.78, 7.24], [9.34, 4.88, 9.85], [7.51, 8.2, 5.9], [4.79, 3.29, 2.02], [9.88, 0.67, 0.32], [9.64, 9.3, 9.26], [8.64, 9.74, 7.92], [5.24, 7.02, 5.95], [9.51, 7.55, 6.79], [5.38, 5.38, 7.63], [3.88, 4.68, 8.2], [4.66, 9.22, 0.88], [9.73, 2.33, 5.27], [5.37, 4.42, 9.08], [8.13, 2.15, 4.62], [2.83, 7.8, 1.61], [6.66, 3.07, 1.32], [1.46, 5.01, 2.98], [6.28, 4.52, 2.26], [3.24, 2.39, 4.75], [8.47, 0.93, 9.89], [7.93, 3.71, 3.54], [5.09, 8.59, 2.44], [5.8, 7.62, 7.5], [0.64, 3.58, 4.67], [0.15, 9.86, 5.14], [1.26, 0.51, 3.69], [5.79, 1.91, 3.42], [3.5, 1.67, 0.56], [4.21, 4.53, 4.12], [8.54, 9.63, 4.48], [0.41, 5.07, 7.65], [3.54, 6.51, 9.67], [6.33, 8.97, 4.86], [3.48, 2.9, 9.26], [0.62, 6.65, 9.01], [4.45, 1.6, 5.71], [2.9, 6.22, 7.86], [3.5, 0.67, 3.28], [9.11, 3.16, 7.05], [2.32, 3.52, 3.17], [0.49, 3.59, 0.79], [6.78, 0.48, 4.01], [8.86, 4.74, 2.49], [1.53, 0.91, 6.11], [4.99, 2.17, 9.81], [5.65, 7.76, 0.52], [5.11, 3.62, 5.75], [5.49, 5.78, 4.13], [1.72, 8.01, 8.87], [7.85, 6.58, 7.05], [0.69, 3.52, 8.62], [4.69, 7.29, 8.68], [4.97, 7.59, 3.84], [3.46, 6.08, 4.39], [8.73, 0.32, 6.1], [9.85, 8.88, 1.9], [0.56, 8.93, 7.02], [2.0, 4.44, 9.71], [1.78, 5.95, 0.78], [6.69, 9.67, 6.43]]}}, "density": {"method": "It's an input.", "g_per_cm3": 1.75}, "pressure": {"method": "The static pressure at that density, in r²SCAN+rVV10 by our DFT code.", "known_error": "It was within 1.5 GPa of VASP's in 19 films. It depends on the quench, and isn't a prediction of a deposited film's stress.", "gpa": 5.0}, "thermal_conductivity": {"method": "Calculated by the harmonic theory of Allen and Feldman, in r²SCAN+rVV10 without spin, by our plane-wave PAW DFT code. That relaxed the cell's atoms again at its volume, to 0.003 eV/Å, and found its force constants by perturbation theory, at 500 eV and the k-point (¼, ¼, ¼). They were interpolated to 4×4×4 wavevectors. The long-ranged forces of the Born charges are left out in this cell, where the filled and empty levels at that k-point, which may be a defect's, lie within 0.5 eV, and the levels there are smeared by 0.05 eV. A mode's diffusivity sums its couplings to the others by the heat flux, and we gave that sum's delta function a Gaussian's standard deviation of 2.5 meV, which is four spacings of the lower half of the modes. The modes have Bose–Einstein statistics, and the structure is frozen at every temperature. Anharmonicity, the long free paths of sound waves, any electrons' heat and a film's interfaces are left out.", "known_error": "It failed its check, and can read far too low. For 17 films of silicon nitride, silicon and carbon at room temperature, it gave a median 0.7 of the measured value, and 0.4 to 1.0 for eight in ten. It told them apart no better than one constant does. Hydrogenated silicon came out at a third of the measured value, and a bulk diamond-like carbon at under a tenth. Three carbon films read 0.8 to 1.5 at room temperature, and 0.4 to 0.9 at 100 K.", "at_300_k_w_per_m_k": 0.907, "along_x_y_and_z_at_300_k_w_per_m_k": [0.8, 0.924, 0.998], "by_temperature_w_per_m_k": {"100 K": 0.348, "150 K": 0.529, "200 K": 0.679, "250 K": 0.804, "300 K": 0.907, "400 K": 1.06, "500 K": 1.17, "600 K": 1.24}}, "run_times": ["r²SCAN+rVV10 relaxation, perturbation theory and Allen–Feldman sums in our DFT code (144 atoms): 615 s on 16 vCPUs (AMD EPYC)."]}